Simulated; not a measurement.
{"formula": "Ba7AsS5", "space_group": "Cmcm", "property": "magnetic ground state among collinear orders", "method": {"name": "r²SCAN+rVV10", "program": "dft", "known_error": "On metals with no moment on V to Ni or in an f shell in our tests, it told rightly whether a magnet has a net moment or is an antiferromagnet in 4 of 7, gave moments to 7 of 18 that have no magnetic order, and made weak magnets' moments several times too large. Its competing phases and elements may have used any of our builds. Put on one zero, their energies agreed within 0.13 meV per atom in nine of ten, but about one magnetic run in fifty ended in another state."}, "notes": ["The moments are spins alone, and a site's is that within a sphere whose radius is about 0.4 of its atom's shortest bond.", "A label such as Ba1 counts that element's sites, in the structure's order.", "The polarisation is averaged over about 0.1 eV.", "r²SCAN+rVV10 can give a metal moments that are too large, or that the real one lacks, and can choose the wrong order."], "caution": "Some of these results are doubtful; see the notes after them.", "structure": {"cell": {"a": 4.548, "b": 14.842, "c": 26.621}, "sites": [["Ba", "4c", 0, 0.456, 0.25], ["Ba", "8f", 0, 0.089, 0.6086], ["Ba", "8f", 0, 0.1839, 0.1786], ["Ba", "8f", 0, 0.3635, 0.5356], ["As", "4c", 0, 0.7943, 0.25], ["S", "4a", 0, 0, 0], ["S", "8f", 0, 0.2737, 0.0731], ["S", "8f", 0, 0.4555, 0.6423]], "relaxed_in": "r²SCAN+rVV10", "starting_structure": "a calculated one from the Alexandria database"}, "values": {"magnetic_order": "ferromagnetic", "kind_of_order_is_decided_in_this_method": false, "net_moment_μB_per_formula_unit": 0.94, "magnetisation_T": 0.024, "site_moments_μB": {"Ba1": 0.07, "Ba3": 0.04}, "list_of_orders": [{"order": "parallel spins", "energy_meV_per_magnetic_atom": 0}, {"order": "no moments", "energy_meV_per_magnetic_atom": 54}]}, "ground_state": {"method": "r²SCAN+rVV10", "program": "dft", "energy_above_hull_meV_per_atom": 31}, "notes_on_the_results": {"notes": ["By their coarse meshes of k-points, the list's energies can be several meV off.", "The magnetic order is undecided, since a rougher run with opposed spins, which are slight within the atomic spheres, ended near or below parallel spins and wasn't followed up. The values are for the lowest of the other states.", "No state is clearly lower than this one, of those found from eight collinear starts. The list's distances and energies, per magnetic atom, are from rougher runs with fewer k-points, on the structure relaxed from parallel spins. With the two compared states relaxed and with the full k-points, the best other state lies 34 meV per magnetic atom higher. Most of the moment lies outside the spheres of the atoms that count as magnetic, so these energies aren't couplings between those atoms' spins. One rougher run, whose opposed spins are slight within the atomic spheres, ended level with parallel spins, and isn't counted among the other states. So parallel spins may lead by less or not at all. The atoms that count as magnetic here are 3/7 of the Ba.", "The ground state's Fermi level lies about 0.3 eV above a gap of about 0.8 eV, with 2 electrons between them for every 26 atoms. It isn't a half-metal: the minority spin has a gap of 1.03 eV, but the Fermi level lies 0.13 eV above it."]}}